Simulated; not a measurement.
{"formula": "V2O3(SeO3)2", "space_group": "P2_1/c", "property": "orbital make-up of the electronic states", "method": {"name": "r²SCAN, with Löwdin's projections of the states", "program": "our DFT code", "known_error": "In our tests on 61 crystals, our DFT code and VASP agreed within 0.05 eV on a centre and 1 point on a share nine times in ten, but another choice of orbitals often changes a share by 10 to 60% of itself, and typically moves a centre by 0.1 eV, or by 0.3 for an early metal's d and 0.7 for a metal's p."}, "notes": ["Our DFT code projects the states on free atoms' orbitals, made orthogonal by Löwdin's method, and our own script averages over energy, so counts and shares are approximate.", "A shell's centre is the mean energy of the middle 80% of its filled states, over all its element's atoms, and its marks are the means around their 10% and 90% points. Its count includes its share of the bonds, so a formally empty shell has one too.", "What a shell has below the lowest energy that is counted, as in the 2s bands of N, O and F, is left out, so its count can be short.", "Energies are from the valence-band top, and states are counted down to −12 eV. A shell may have gaps between its marks, so its centre is a mean and needn't be a level. Weight in a distant band can pull a mark far out, and the centre too.", "The shares of the highest filled and the lowest empty state are means over any states that are degenerate with them. Those within 0.3 eV can differ, since a flatter band nearby can outweigh that state.", "The rest of the states lies in shells that aren't named, such as most elements' outer s, or in no orbital, as between the atoms. Most metals' empty p shells aren't projected on, so their neighbours' counts and shares take in part of that weight.", "These states are calculated without spin–orbit coupling, which would split Se 4p.", "The remaining notes are on the crystal's structure and ground state.", "In our tests on thirteen oxides of pentavalent V, the gap in r²SCAN was from 13% narrower than the measured one to 30% wider, and more often wider."], "structure": {"cell": {"a": 8.058, "b": 10.355, "c": 10.423, "beta": 126.72}, "sites": [["V", "4e", 0.0188, 0.1032, 0.2934], ["V", "4e", 0.3721, 0.0312, 0.7167], ["Se", "4e", 0.2445, 0.3366, 0.6329], ["Se", "4e", 0.3166, 0.6559, 0.8764], ["O", "4e", 0.0865, 0.7265, 0.7269], ["O", "4e", 0.1046, 0.5491, 0.3817], ["O", "4e", 0.1381, 0.5444, 0.149], ["O", "4e", 0.223, 0.5298, 0.926], ["O", "4e", 0.2358, 0.186, 0.2903], ["O", "4e", 0.2435, 0.1777, 0.577], ["O", "4e", 0.3682, 0.5747, 0.7641], ["O", "4e", 0.4479, 0.0886, 0.8823], ["O", "4e", 0.4955, 0.6388, 0.2666]], "relaxed_in": "r²SCAN", "starting_structure": "a measured one from the Crystallography Open Database"}, "values": {"filled_shells": {"V 3d": {"electrons_per_atom": 2.9, "centre_eV": -3.27, "lower_mark_eV": -5.5, "upper_mark_eV": -1.6}, "Se 4p": {"electrons_per_atom": 2.0, "centre_eV": -4.69, "lower_mark_eV": -6.2, "upper_mark_eV": -1.0}, "O 2p": {"electrons_per_atom": 4.7, "centre_eV": -2.57, "lower_mark_eV": -5.7, "upper_mark_eV": -0.5}}, "shares_within_0.3_eV_of_the_valence_band_top_percent": {"O 2p": 86, "Se 4p": 6, "V 3d": 2, "the rest": 7}, "shares_within_0.3_eV_of_the_conduction_band_bottom_percent": {"V 3d": 81, "O 2p": 15, "Se 4p": 2, "the rest": 2}, "shares_of_the_highest_filled_state_percent": {"O 2p": 75, "Se 4p": 12, "V 3d": 1, "the rest": 12}, "shares_of_the_lowest_empty_state_percent": {"V 3d": 82, "O 2p": 12, "Se 4p": 4, "the rest": 2}}, "ground_state": {"method": "r²SCAN", "program": "our DFT code", "energy_above_hull_meV_per_atom": 0, "magnetic_order": "none"}, "run_times": {"this_property": ["Our DFT code, r²SCAN single point with density of states (52 atoms, 36 k-points, 294-point k-mesh for the density of states): 2.9 min on 16 vCPUs (AMD EPYC)."]}}